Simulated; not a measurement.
{"formula": "V3O5", "space_group": "P2/c", "property": "refractive index and optical absorption", "method": {"name": "r²SCAN+U by independent particles, moved to HSE06's gap, without excitons, local fields, phonons or spin–orbit coupling", "program": "dft", "known_error": "We have no test on magnets, and in our tests on 54 other crystals with direct gaps over 1.2 eV, it missed the refractive index measured below the gap by 3% on average."}, "notes": ["HSE06 can hold up moments and open a false gap in a compound that is really a metal, as many with one d electron or a mixed valence are.", "The onsets share the error of HSE06's gap. In our tests on seven magnetic oxides of Ti or V, HSE06's gap was 0.9 to 2.2 eV wider than the measured one.", "Coordinates of k are in the reciprocal axes of the conventional cell.", "The remaining notes are on the crystal's structure and ground state.", "In our tests on oxides, the gap in r²SCAN with a U missed measured ones by 0.5 eV on average, and was about as often too wide as too narrow.", "r²SCAN+U can choose the wrong magnetic order, or give one to a crystal that really has none."], "caution": "Some of these results are doubtful; see the notes after them.", "values": {"refractive_index_at_long_wavelengths": 2.66, "electronic_permittivity": 7.1, "refractive_index_at_589_nm": 3.48, "refractive_index_at_589_nm_by_polarisation": {"at 7° from c": 3.18, "along b": 3.46, "nearly perpendicular to the bc plane": 3.81}, "birefringence_at_long_wavelengths": 0.282, "birefringence_at_589_nm": 0.623, "abbe_number": null, "onset_of_direct_absorption_at_1_per_μm_eV": 1.87, "onset_above_band_gap_eV": 0.19, "onset_of_direct_absorption_at_10_per_μm_eV": 2.0, "direct_absorption_at_589_nm_per_μm": 17, "efficiency_of_an_ideal_solar_cell_0.5_μm_thick_by_direct_absorption_percent": 22.8}, "measured": ["Measured: electronic permittivity 3.3 (semiconducting low-temperature phase, single crystal, 296 K, reflectance spectra)."], "structure": {"cell": {"a": 9.862, "b": 5.083, "c": 6.96, "beta": 109.14}, "sites": [["V", "2a", 0, 0, 0], ["V", "2b", 0.5, 0.5, 0], ["V", "4g", 0.1301, 0.495, 0.4082], ["V", "4g", 0.3662, 0.0032, 0.0916], ["O", "2e", 0, 0.1853, 0.25], ["O", "2f", 0.5, 0.2951, 0.25], ["O", "4g", 0.0781, 0.3413, 0.6357], ["O", "4g", 0.1992, 0.15, 0.0345], ["O", "4g", 0.3142, 0.3404, 0.4777], ["O", "4g", 0.4181, 0.1509, 0.863]], "relaxed_in": "r²SCAN+U (U = 1 eV on V)", "starting_structure": "a measured one from the Crystallography Open Database"}, "ground_state": {"method": "r²SCAN+U", "program": "dft", "energy_above_hull_meV_per_atom": 0, "magnetic_order": "ferromagnetic"}, "notes_on_the_results": {"notes": ["Every transition is moved up by 1.17 eV, which makes the least direct gap 1.80 eV, as in HSE06. The band gap in HSE06 is 1.68 eV, and without phonons nothing is absorbed between the two.", "The transition across r²SCAN+U's least direct gap, at a point near k = (0, 0.11, 0), is forbidden or nearly so: its Kane energy 2|p|²/m is under 0.01 eV. No transition at that point up to 3.0 eV higher has a mean Kane energy of 1 eV.", "The polarisations' onsets lie close together: their spread, from where one reaches 1 per μm to where all do, is 0.05 eV.", "Up to 9 eV, the mean ε₂, smoothed, has a peak of 7.3 at 2.5 eV.", "Light of 589 nm lies above the direct gap, so the index there is the real part of a complex one, which we haven't tested and which can change fast with the wavelength. The mean index doesn't rise from 656 nm to 486, where it is 3.48 and 2.86, so it has no Abbe number.", "Sunlight (AM1.5G) offers 23.1 mA/cm² above the band gap of 1.68 eV, of which a film 500 nm thick on a mirror, with no reflection at its front, absorbs 18.0. With only the radiative loss of a perfect absorber with that gap, a film's efficiency would be 22.8%. That is as uncertain as the absorption near the edge.", "The shift exceeds the gap that it corrects, so the strength of the absorption near the edge is uncertain. Where that absorption is strong, the index is uncertain too, even at long wavelengths. In a magnet one shift for all transitions is crude, and those within an ion's own shell, which colour many such crystals, are missing."]}, "run_times": {"this_property": ["HSE06 single point with band energies (32 atoms, 24 k-points, bands at 3 k-points, spin-polarised): 13 min on 16 vCPUs (AMD EPYC).", "r²SCAN+U single point with independent-particle optics, 2 runs (32 atoms, 120 k-points, spin-polarised): 2.3 min (1 k-point for the optics, 99 empty bands) and 83 min (140 empty bands) on 16 vCPUs (Intel Xeon).", "Together these used 26 vCPU-hours."]}}